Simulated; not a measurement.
{"series": "The residual resistivity of amorphous Ru–Ta–C with about 25 at.% C", "what_changes": "the share of Ta, in place of Ru", "about": "These values are gathered from the members' own records, and the series may have further members that aren't given here. A pair of members is compared in the methods that have both. The methods disagree on it if two put it in opposite orders, each by more than any stated margin, and it's otherwise too close to tell if one is within that margin. Signs are counted likewise. A percentage is null where the mean size is within the margin. Agreement between methods doesn't show that they're right.", "quantities": [{"quantity": "the residual resistivity, in µΩ·cm", "methods_and_checks": ["The Kubo–Greenwood formula on plane-wave DFT in VASP, with our own extrapolation from an added scattering rate η to none, in three glasses of about 140 atoms that a learned potential quenched, with their atoms at rest after relaxations by a learned potential and then PBEsol. The cells' scatter leaves a value unsure by several per cent or more, in all the methods alike, so close members' order is unsure. We haven't tested the size of the glass's cell, or the speed of its quench. This method missed its lab check on glasses. r²SCAN (or PBEsol, for one with moments) was off by a factor of 1.5 on average, where our limit for passing is 1.35, against the measured resistivities of 14 amorphous alloys of transition metals with Si, Al or N. It was too low for 12 of them, and sevenfold too low for the richest in Si. It also put two of Ti with Si in the wrong order, among three pairs that differ only in composition. All were of two elements, only one had N, and none had Cu, Ru, Rh, Ir, B, C, O or two transition metals."], "members": [{"member": "15.0 at.% Ta", "note": "Up to 6 of a cell's light atoms ended within 1.6 Å of another, and so are bonded to each other.", "r²SCAN": 143.0, "PBEsol": 138.0, "LDA": 137.0}, {"member": "30.0 at.% Ta", "r²SCAN": 189.0, "PBEsol": 176.0, "LDA": 173.0}, {"member": "45.0 at.% Ta", "r²SCAN": 188.0, "PBEsol": 176.0, "LDA": 173.0}], "agreement": {"margin": 10.0, "all methods": {"on_each_member's_sign": {"agree": 3, "disagree": 0}, "on_each_pair's_order": {"agree": 2, "disagree": 0, "too_close_to_tell": 1}}, "PBEsol against r²SCAN": {"on_each_member's_sign": {"agree": 3, "disagree": 0}, "on_each_pair's_order": {"agree": 2, "disagree": 0, "too_close_to_tell": 1}, "mean_difference": -10.0, "mean_absolute_difference_as_percent_of_the_mean_size": 5.8, "mean_absolute_difference_in_changes_between_members_as_percent_of_their_mean_size": 17.4}, "LDA against r²SCAN": {"on_each_member's_sign": {"agree": 3, "disagree": 0}, "on_each_pair's_order": {"agree": 2, "disagree": 0, "too_close_to_tell": 1}, "mean_difference": -12.3, "mean_absolute_difference_as_percent_of_the_mean_size": 7.1, "mean_absolute_difference_in_changes_between_members_as_percent_of_their_mean_size": 21.7}}}]}